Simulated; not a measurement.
{"formula": "C16H18O8Zn", "space_group": "C2", "property": "effective masses", "method": {"name": "r²SCAN+rVV10 without spin–orbit coupling or phonons, as the bare bands' conductivity masses, averaged over each edge's carriers at 300 K", "program": "The DFT code and BoltzTraP2 26.3.1"}, "notes": ["A carrier's mass is the harmonic mean over directions.", "The distance to the next band is the least at one k-point, among the states within 0.1 eV of the edge.", "A density-of-states mass gives the effective density of states at 300 K, and can lie under the conductivity mass where a band isn't parabolic.", "Values are capped at 50 mₑ. A heavier mass is only rough, and the interpolation's noise can make it far too light.", "Coordinates of k are in the reciprocal axes of the conventional cell.", "The remaining notes are on the crystal's structure and ground state.", "In a crystal of molecules, the gap in r²SCAN+rVV10 was typically 35 to 45% narrower than by G₀W₀ in our tests."], "values": {"electron_mass_mₑ": 9.1, "electron_masses_by_direction_mₑ": {"along a": 5.1, "along b": 7.9, "normal to the ab plane": "over 50"}, "electron_density_of_states_mass_mₑ": 6.5, "effective_density_of_conduction_states_at_300_K_per_cm3": 4.2e+20, "conduction_bottom_at": "zone-boundary point k = (1, 0, −0.5)", "distance_to_the_next_conduction_band_eV": 0.08, "hole_mass_mₑ": 6.5, "hole_masses_by_direction_mₑ": {"along b": 2.5, "along a": 17, "normal to the ab plane": "over 50"}, "hole_density_of_states_mass_mₑ": 9.3, "effective_density_of_valence_states_at_300_K_per_cm3": 7.2e+20, "valence_top_at": "near k = (0, 0.57, 0)", "distance_to_the_next_valence_band_eV": 0.0}, "structure": {"cell": {"a": 11.495, "b": 5.111, "c": 13.115, "beta": 100.44}, "sites": [["Zn", "2a", 0, 0.0279, 0], ["H", "4c", -0.0065, 0.4412, 0.6333], ["H", "4c", 0.0339, 0.4456, 0.8952], ["H", "4c", 0.0717, 0.0147, 0.3295], ["H", "4c", 0.0992, 0.7707, 0.7485], ["H", "4c", 0.1026, 0.1395, 0.5341], ["H", "4c", 0.1624, 0.3246, 0.9351], ["H", "4c", 0.1804, 0.6789, 0.4474], ["H", "4c", 0.2049, 0.1224, 0.7771], ["H", "4c", 0.2318, 0.911, 0.8857], ["C", "4c", 0.0887, 0.4567, 0.6396], ["C", "4c", 0.1464, 0.723, 0.1108], ["C", "4c", 0.1487, 0.6464, 0.7051], ["C", "4c", 0.1492, 0.2882, 0.5845], ["C", "4c", 0.1671, -0.0026, 0.3397], ["C", "4c", 0.2282, 0.8097, 0.4046], ["C", "4c", 0.2257, 0.5192, 0.1697], ["C", "4c", 0.2287, 0.1677, 0.2852], ["O", "4c", 0.0372, 0.7363, 0.114], ["O", "4c", 0.0767, 0.284, 0.9195], ["O", "4c", 0.1618, 0.3479, 0.2238], ["O", "4c", 0.1927, 0.8815, 0.0563]], "relaxed_in": "r²SCAN+rVV10", "starting_structure": "a measured one from the Crystallography Open Database"}, "ground_state": {"method": "r²SCAN+rVV10", "program": "dft", "energy_above_hull_meV_per_atom": 170, "magnetic_order": "none"}, "notes_on_the_results": {"notes": ["Electrons, whose edge lies at the zone-boundary point k = (1, 0, −0.5): 5.14 mₑ along a, 7.88 along b and 120 normal to the ab plane, with a harmonic mean of 9.09. Their density-of-states mass, with all bands and valleys, is 6.51 mₑ. At the edge's own wavevector, the next band lies 0.35 eV higher. Among the states within 0.1 eV of the edge, that vertical distance falls to about 0.08 eV.", "Holes, whose edge lies at a point near k = (0, 0.57, 0): 2.49 mₑ along b, 17.2 along a and 1200 normal to the ab plane, with a harmonic mean of 6.52. Their density-of-states mass, with all bands and valleys, is 9.34 mₑ. At the edge's own wavevector, the next band lies 0.15 eV lower. Among the states within 0.1 eV of the edge, that vertical distance falls to zero.", "The remaining notes are on the crystal's structure and ground state.", "Its volume ends 7% smaller than in the measured structure from which it began. The calculation leaves out thermal and zero-point expansion."], "on_the_method": {"known_error": "We have no test on crystals of molecules or on bands as narrow as its electrons' and holes', whose masses depend strongly on the functional, and whose real carriers often hop as small polarons."}}, "run_times": {"this_property": ["r²SCAN+rVV10 single point with band energies, 5 runs (43 atoms, 24 k-points): from 9 s (bands at 1 k-point) to 54 s (bands at 320 k-points) on 16 vCPUs (AMD EPYC), summing to 2.9 min.", "BoltzTraP2, band interpolation and Boltzmann transport (43 atoms, 5 bands, 234 irreducible k-points): 3 s on 4 vCPUs (AMD EPYC).", "Together these used 47 vCPU-minutes."]}}